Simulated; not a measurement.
{"title": "Electromigration: the electrons' wind on dissolved Mo as it jumps into a vacancy of Ir", "method": "Plane-wave PAW DFT, at 570 eV with a Fermi–Dirac smearing of 0.1 eV and no spin–orbit coupling, in a cell of 64 sites at the cold lattice. r²SCAN relaxed this named jump's ends, from shaken starts, and its path, by a nudged elastic band of five images, and searched its start and top for lower electronic states. Other routes through the crystal weren't searched here. On a spline through that band, and with no further relaxation, 17 images (half of them by symmetry) gave self-consistent Hamiltonians on 5×5×5 k-points, which the program projected on s, p and d orbitals on 2×2×2. The highest energy is that of a parabola through the top three. The wind is from our own script, and not from that program. It sets each Hamiltonian into the infinite crystal, solves for the scattered waves at the Fermi level (broadened by 0.06 eV) to all orders, fills them as a current would with one relaxation time for all, in both spins, and sums their work on the atom and its yielding neighbours. Between images it interpolates the Hamiltonians by a cubic, and takes more points of that wherever the force peaks. PBEsol and RPBE take the same path, scaled to each one's own volume of the crystal, and start from the same spin state. In r²SCAN we ran the images again and followed the atom's d shell. A search for lower states, which alone had fewer k-points, gave a further start at the first image and the middle one. Wherever an orbital's filling changed by over 0.2 between two images, or the shell's moment by over 0.5 μB, each one's state started a run at the other, and images were added between them unless both states lasted. The lowest state found is taken at each place, to within 2 meV. Each state has its own cubic, and a switch runs along a straight line between two Hamiltonians. This is a jump in the bulk, whereas atoms in a thin line mostly move along its boundaries and faces.", "our tests": "From cells of 64 sites to ones of 108 or 125, r²SCAN's K changed by 1 to 11% for the own atoms of Al, Cu and Mo, by 9 µΩ·cm (over half of a value near zero) for Rh's, and by 40% for Ni in NiAl. From about 100 sites to twice as many, it changed by 7% for that jump and by 4% for one of Al in CuAl2. Twice as many images changed it by 2% or less for Mn in Cu and Nb in Al3Nb, by 3 and 12 µΩ·cm (17% and nearly all, of values near zero) for Ir in IrAl and Rh in RhSi, and by 6 to 48% for Co in Cu, Rh, Ir, W and Co2Si, whose electronic state seems to switch on the way. A band of 11 images changed it by at most 5% in five crooked jumps, and twice the broadening raised Mo's by 11%. On unrelaxed jumps in PBEsol, a rough second route through the program's own linear response gave the force at the top within about 15% in Cu and Al and 35% in Mo. The single relaxation time is untested, and matters most where electrons and holes nearly cancel.", "lab check": "This method missed its lab check. Against 14 firmly measured effective charges times resistivities, nearly all in noble or simple metals, the main method had the wrong sign in 1 (sodium, whose cold cell distorted), and erred by a factor of 1.7 on average, with a wrong sign counted as tenfold. Against 14 less certain ones it had the wrong sign in 4, and the factor was 3.3. In transition metals its sign was wrong in 3 of 4. Most measurements include the direct force, and laboratories differ severalfold. We found none for Ru, Mo, Rh, Ir, W or a compound.", "host": {"formula": "Ir", "structure": "fcc", "space group": "Fm-3m (225)", "a, b and c in r²SCAN, Å": [3.846, 3.846, 3.846]}, "jump": {"sites": "from the Ir site to another", "length, Å": 2.72, "in units of a, b and c": [0.0, 0.5, 0.5]}, "result": {"about": "K is the current's work over the whole jump, divided by the jump's length, the charge e and the current density. It's negative where the atom is pushed along the electrons' flow, towards the anode, and K over the metal's resistivity is the wind's part of this jump's effective charge Z*. The field's direct force isn't in it. An element's measured Z* combines all the jumps that carry it through the crystal, and a solute's also has the flow of vacancies around it.", "the wind's coefficient K, in µΩ·cm, for a current along the jump": {"r²SCAN": 187, "PBEsol": 186, "RPBE": 190}, "K with the Fermi level 0.05 eV lower and higher, in r²SCAN": [187, 186], "direction": "As calculated, with the current along the jump, the wind pushes it against the electrons' flow in each method, and their range is 2% of their mean. K's real sign may be the opposite, since this method often had the wrong sign against the few, uncertain measurements in transition metals. This record's doubts may reach the sign too.", "the size of its mean force at 10 MA/cm², in r²SCAN, eV/µm": 0.19, "the highest energy over the start, with no current, eV": {"r²SCAN": 2.87, "PBEsol": 2.94, "RPBE": 2.7}, "rates": {"about": "The common logarithm of (kT/h) exp(−E/kT), per second, for this jump once the vacancy is there, with the highest energy as E. The prefactor is assumed, so it may be a power of ten or two off. In our tests, larger cells changed such barriers by up to 7%, or by up to about 2.5 powers of ten at 105 °C.", "105 °C": {"r²SCAN": -25.4, "PBEsol": -26.3, "RPBE": -23.1}, "400 °C": {"r²SCAN": -8.3, "PBEsol": -8.9, "RPBE": -7.1}}}, "along the path, in r²SCAN": {"the atom's progress along the jump at each image, Å": [0.02, 0.17, 0.33, 0.49, 0.66, 0.83, 1.01, 1.18, 1.36, 1.54, 1.71, 1.89, 2.06, 2.23, 2.39, 2.55, 2.7], "energy at each image, eV": [0.0, 0.1, 0.36, 0.72, 1.18, 1.7, 2.25, 2.7, 2.87, 2.7, 2.25, 1.7, 1.18, 0.72, 0.36, 0.1, 0.0], "K in each stretch between images, µΩ·cm": [247, 255, 223, 164, 108, 91, 167, 273, 272, 168, 92, 107, 164, 223, 255, 247], "its nearest atoms in r²SCAN, Å": {"at the start": ["5 Ir at 2.69", "2 Ir at 2.70", "4 Ir at 2.71"], "at the top": ["4 Ir at 2.49", "4 Ir at 2.95"]}, "its moment at each image, μB": [0.0, 0.0, 0.0, 0.0, 0.0, 0.0, 0.0, 0.4, 0.7, 0.4, 0.0, 0.0, 0.0, 0.0, 0.0, 0.0, 0.0], "the whole defect's resistivity, µΩ·cm per at.%": {"by our script, with Ziman's formula, along the jump": {"at the start": 5.27, "at the middle image": 7.11}}}, "the states of the atom's d shell": {"our tests": "Our tests above were made without following the states. With that, about 30% more images changed r²SCAN's K by at most 2 µΩ·cm (4%) for Co in Cu, Rh, Ir and W. A state that no start or search reaches would still be missed.", "r²SCAN": {"self-consistent runs": 18, "switches in the path's first half": "none"}}, "doubts": ["Some of these results are doubtful; see the notes after them."], "series": ["The electrons' wind on dissolved Mo in conductors for wiring", "The electrons' wind on atoms that jump 2.72 Å into a vacancy of Ir"], "structures, in r²SCAN": {"crystal": {"primitive vectors, Å": [[0.0, 1.9228, 1.9228], [1.9228, 0.0, 1.9228], [1.9228, 1.9228, 0.0]], "atoms, Å": ["Ir 0 0 0"], "supercell, in primitive vectors": [[4, 0, 0], [0, 4, 0], [0, 0, 4]]}, "the jump's two sites, Å": [[0.0, 0.0, 0.0], [0.0, 1.9228, 1.9228]], "the atom and its nearest at the start, from its first site": ["Mo 0 0.013 0.013", "Ir 0 -1.886 -1.886", "Ir -0.001 -1.89 1.92", "Ir 0 1.92 -1.89", "Ir -1.909 0.018 1.915", "Ir 1.909 0.018 1.915", "Ir -1.909 1.915 0.018", "Ir 1.91 1.915 0.018", "Ir -1.915 -1.907 0.003", "Ir -1.914 0.004 -1.906", "Ir 1.914 0.004 -1.906", "Ir 1.914 -1.906 0.004", "Ir 0 0.013 3.828", "Ir 0 3.828 0.013", "Ir -3.842 0.003 0.002", "Ir 3.842 0.002 0.003", "Ir 0 -3.841 0.001", "Ir 0 0 -3.841"], "the atom and its nearest at the top, from its first site": ["Mo 0 0.961 0.962", "Ir 2.061 1.947 -0.023", "Ir 2.061 -0.024 1.947", "Ir -2.061 -0.024 1.946", "Ir -2.061 1.946 -0.024", "Ir -0.001 -1.843 1.881", "Ir 0 0.042 3.767", "Ir 0.001 3.766 0.042", "Ir 0 1.881 -1.844", "Ir 1.91 -1.892 -0.005", "Ir -1.91 -1.892 -0.006", "Ir -1.91 -0.006 -1.891", "Ir 1.91 3.815 1.929", "Ir 1.91 1.929 3.814", "Ir -1.91 1.929 3.814", "Ir -1.91 3.814 1.928", "Ir 1.91 -0.006 -1.891", "Ir 0 3.829 3.829", "Ir 0 -1.906 -1.906"]}, "notes_on_the_results": {"doubts": ["The search found moments, which the wind's runs have, but the path was relaxed without them."]}, "run_times": ["r²SCAN relaxation of the perfect crystal (1 atoms): 4 s on 8 vCPUs (AMD EPYC).", "r²SCAN relaxations and nudged elastic band in the DFT code (63 atoms): 4,367 s on 16 vCPUs (AMD EPYC).", "r²SCAN single points along a jump, with their models in local orbitals, in the DFT code (63 atoms): 3,231 s on 16 vCPUs (AMD EPYC).", "r²SCAN single points along a jump, with their models in local orbitals, in the DFT code (63 atoms): 714 s on one H100.", "PBEsol stresses of the perfect crystal, for its volume, in the DFT code (1 atoms): 7 s on 8 vCPUs (AMD EPYC).", "PBEsol single points along a jump, with their models in local orbitals, in the DFT code (63 atoms): 2,713 s on 16 vCPUs (AMD EPYC).", "RPBE stresses of the perfect crystal, for its volume, in the DFT code (1 atoms): 7 s on 8 vCPUs (AMD EPYC).", "RPBE single points along a jump, with their models in local orbitals, in the DFT code (63 atoms): 5,359 s on 16 vCPUs (Intel Xeon).", "r²SCAN residual resistivity in the DFT code (63 atoms): 467 s on 16 vCPUs (AMD EPYC)."]}